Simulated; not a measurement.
{"formula": "C12H14N2O", "space_group": "P-1", "property": "refractive index and optical absorption", "method": {"name": "r²SCAN+rVV10 by independent particles, moved to HSE06's gap, without excitons, local fields, phonons or spin–orbit coupling", "program": "dft", "known_error": "In our tests on three crystals of molecules or rare-gas atoms the refractive index was 6 to 9% too high, partly because their relaxed cells are denser than the measured ones."}, "notes": ["Local fields, which are strong in a molecule or a molecular ion, would lower the index most along its bonds, and can halve the birefringence, though they hardly changed a carbonate's.", "The onsets rest on HSE06's gap, which is too narrow in such crystals, and leave out excitons, which lower a real edge and so take back much of that error, or reverse it. In our two tests, that gap lay 0.3 and 0.4 eV above the measured edge of absorption.", "Coordinates of k are in the reciprocal axes of the conventional cell."], "caution": "The crystal's structure or ground state is in some doubt; see the notes after the results.", "values": {"refractive_index_at_long_wavelengths": 1.81, "electronic_permittivity": 3.29, "refractive_index_at_589_nm": 1.94, "refractive_index_at_589_nm_by_polarisation": {"at 50° from a": 1.57, "at 23° from c": 1.98, "at 35° from b": 2.22}, "birefringence_at_long_wavelengths": 0.507, "birefringence_at_589_nm": 0.65, "abbe_number": null, "onset_of_direct_absorption_at_1_per_μm_eV": 2.24, "onset_above_band_gap_eV": 0.04, "onset_of_direct_absorption_at_10_per_μm_eV": 3.63, "direct_absorption_at_589_nm_per_μm": 0, "efficiency_of_an_ideal_solar_cell_0.5_μm_thick_by_direct_absorption_percent": 15.0}, "structure": {"cell": {"a": 5.618, "b": 9.159, "c": 10.255, "alpha": 77.99, "beta": 78.82, "gamma": 76.49}, "sites": [["C", "2i", 0.0188, 0.3728, 0.2434], ["C", "2i", 0.0889, 0.216, 0.0615], ["C", "2i", 0.0925, 0.7278, 0.8192], ["C", "2i", 0.2538, 0.9665, 0.7195], ["C", "2i", 0.2589, 0.7241, 0.2355], ["C", "2i", 0.2902, 0.0908, 0.5942], ["C", "2i", 0.2917, 0.6548, 0.3675], ["C", "2i", 0.3364, 0.6378, 0.8644], ["C", "2i", 0.3742, 0.8431, 0.1652], ["C", "2i", 0.4422, 0.1762, 0.6355], ["C", "2i", 0.445, 0.7044, 0.4331], ["C", "2i", 0.4773, 0.1052, 0.7682], ["H", "2i", 0.0188, 0.1363, 0.0205], ["H", "2i", 0.0765, 0.4634, 0.1648], ["H", "2i", 0.0519, 0.8775, 0.6299], ["H", "2i", 0.1166, 0.5747, 0.6791], ["H", "2i", 0.1168, 0.313, 0.9817], ["H", "2i", 0.1804, 0.3073, 0.2883], ["H", "2i", 0.1373, 0.6853, 0.1858], ["H", "2i", 0.2682, 0.1599, 0.0917], ["H", "2i", 0.195, 0.5642, 0.4184], ["H", "2i", 0.3002, 0.5376, 0.9382], ["H", "2i", 0.3457, 0.8946, 0.0627], ["H", "2i", 0.4216, 0.7058, 0.9102], ["H", "2i", 0.4663, 0.5975, 0.7794], ["H", "2i", 0.4733, 0.6536, 0.5358], ["O", "2i", 0.2137, 0.1033, 0.4885], ["N", "2i", 0.1356, 0.8596, 0.713], ["N", "2i", 0.3591, 0.9805, 0.8183]], "relaxed_in": "r²SCAN+rVV10", "starting_structure": "a measured one from the Crystallography Open Database"}, "ground_state": {"method": "r²SCAN+rVV10", "program": "dft", "energy_above_hull_meV_per_atom": 160, "magnetic_order": "none"}, "notes_on_the_results": {"notes": ["Every transition is moved up by 0.74 eV, which makes the least direct gap 2.23 eV, as in HSE06. The band gap in HSE06 is 2.20 eV, and without phonons nothing is absorbed between the two.", "The transition across r²SCAN+rVV10's least direct gap, at the zone-boundary point k = (0.5, 0.5, 0), is weak: its Kane energy 2|p|²/m is 0.09 eV, as a mean over polarisations. The first transition at that point whose mean Kane energy is 1 eV or more lies 1.39 eV higher.", "Some polarisation reaches 1 per μm at 2.23 eV, and each has done so by 4.29 eV. But they don't all reach it at once until 4.88 eV.", "Up to 9 eV, the mean ε₂, smoothed by 0.1 eV, has 6 peaks, of which the lowest in energy and the most prominent are 0.67 at 2.6 eV, 2.1 at 4.0 eV, 4.5 at 4.8 eV and 1.8 at 5.8 eV.", "The mean index rises by 0.0635 from 656 to 486 nm, for an Abbe number of 14.8, which doesn't count, since the crystal absorbs at or near those wavelengths.", "Sunlight (AM1.5G) offers 10.6 mA/cm² above the band gap of 2.20 eV, of which a film 500 nm thick on a mirror, with no reflection at its front, absorbs 8.6. With only the radiative loss of a perfect absorber with that gap, a film's efficiency would be 15.0%.", "The remaining notes are on the crystal's structure and ground state.", "Its volume ends 9% smaller than in the measured structure from which it began. The calculation leaves out thermal and zero-point expansion.", "In our tests on crystals of molecules, so narrow a gap in r²SCAN+rVV10 was typically 25 to 40% narrower than HSE06's, which may itself be too narrow."]}, "run_times": {"this_property": ["HSE06 single point with band energies (58 atoms, 36 k-points, bands at 5 k-points): 36 s on 32 vCPUs (Intel Xeon).", "r²SCAN+rVV10 single point with independent-particle optics (58 atoms, 40 k-points, 207 bands, k·p interpolation between the k-points): 24 s on 16 vCPUs (AMD EPYC).", "r²SCAN+rVV10 single point with independent-particle optics (58 atoms, 40 k-points, 1 k-point for the optics, 68 empty bands): 21 s on 16 vCPUs (Intel Xeon).", "Together these used 31 vCPU-minutes."]}}